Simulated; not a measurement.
{"formula": "CaLaAuTe3", "space_group": "Cmcm", "property": "orbital make-up of the electronic states", "method": {"name": "r²SCAN+rVV10, with Löwdin's projections of the states", "program": "our DFT code", "known_error": "In our tests on 61 crystals, our DFT code and VASP agreed within 0.05 eV on a centre and 1 point on a share nine times in ten, but another choice of orbitals often changes a share by 10 to 60% of itself, and typically moves a centre by 0.1 eV, or by 0.3 for an early metal's d and 0.7 for a metal's p."}, "notes": ["Our DFT code projects the states on free atoms' orbitals, made orthogonal by Löwdin's method, and our own script averages over energy, so counts and shares are approximate.", "A shell's centre is the mean energy of the middle 80% of its filled states, over all its element's atoms, and its marks are the means around their 10% and 90% points. Its count includes its share of the bonds, so a formally empty shell has one too.", "Energies are from the valence-band top, and states are counted down to −12 eV, or −17 for La 5d, Te 5s and Te 5p. A shell may have gaps between its marks, so its centre is a mean and needn't be a level. Weight in a distant band can pull a mark far out, and the centre too.", "The shares of the highest filled and the lowest empty state are means over any states that are degenerate with them. Those within 0.3 eV can differ, since a flatter band nearby can outweigh that state.", "The rest of the states lies in shells that aren't named, such as most elements' outer s, or in no orbital, as between the atoms. Most metals' empty p shells aren't projected on, so their neighbours' counts and shares take in part of that weight.", "The empty d shell of Ca is projected on for the shares, and not for the counts.", "The d shells of Ca and La are wide enough to take in part of the neighbours' states, so their weight in the filled states can be too high.", "The f shell of La is empty in the free atom, so its count is mixed in from other states, and its weight in the filled states depends much on the projection.", "r²SCAN puts the empty f levels of La too low, so their share of the lowest empty states can be too high.", "These states are calculated without spin–orbit coupling, which would split Au 5d and Te 5p.", "The remaining notes are on the crystal's structure and ground state.", "Without spin–orbit coupling, a narrow gap in r²SCAN+rVV10 of a compound of Sb, Te, Hg or Tl can be too wide as well as too narrow.", "With spin–orbit coupling a gap in r²SCAN+rVV10 is usually too narrow, so it needn't be nearer the real one than the gap without."], "values": {"filled_shells": {"La 5d": {"electrons_per_atom": 2.0, "centre_eV": null, "lower_mark_eV": null, "upper_mark_eV": -1.0}, "La 4f": {"electrons_per_atom": 0.2, "centre_eV": -1.4, "lower_mark_eV": -4.4, "upper_mark_eV": -0.4}, "Au 5d": {"electrons_per_atom": 9.8, "centre_eV": -4.14, "lower_mark_eV": -4.8, "upper_mark_eV": -1.9}, "Te 5s": {"electrons_per_atom": 1.8, "centre_eV": -10.96, "lower_mark_eV": -11.4, "upper_mark_eV": -8.6}, "Te 5p": {"electrons_per_atom": 4.7, "centre_eV": -2.41, "lower_mark_eV": -4.7, "upper_mark_eV": -0.8}}, "shares_within_0.3_eV_of_the_valence_band_top_percent": {"Te 5p": 71, "Au 5d": 14, "La 4f": 6, "La 5d": 4, "Ca 3d": 3, "the rest": 3}, "shares_within_0.3_eV_of_the_conduction_band_bottom_percent": {"La 5d": 63, "Ca 3d": 15, "Te 5p": 8, "La 4f": 3, "Au 5d": 2, "Te 5s": 1, "the rest": 8}, "shares_of_the_highest_filled_state_percent": {"Te 5p": 71, "Au 5d": 12, "La 4f": 10, "Ca 3d": 3, "the rest": 4}, "shares_of_the_lowest_empty_state_percent": {"La 5d": 60, "Ca 3d": 20, "Te 5p": 4, "Au 5d": 3, "La 4f": 1, "Te 5s": 1, "the rest": 11}}, "structure": {"cell": {"a": 4.347, "b": 14.545, "c": 11.681}, "sites": [["Ca", "4c", 0, 0.234, 0.25], ["La", "4a", 0, 0, 0], ["Au", "4c", 0, 0.5282, 0.25], ["Te", "4c", 0, 0.9031, 0.25], ["Te", "8f", 0, 0.348, 0.571]], "relaxed_in": "r²SCAN+rVV10", "starting_structure": "a calculated one from the Alexandria database"}, "ground_state": {"method": "r²SCAN+rVV10", "program": "our DFT code", "energy_above_hull_meV_per_atom": 86, "magnetic_order": "none"}, "notes_on_the_results": {"notes": ["Part of La 5d lies far down, among the s bands, which pull its lower mark down to −9.2 eV, and can pull its centre too, which comes out at −2.94 eV, so neither is given as a value."]}, "run_times": {"this_property": ["Our DFT code, r²SCAN+rVV10 single point with density of states, 2 runs (12 atoms, 108 k-points, 845-point k-mesh for the density of states): 41 to 43 s each on 16 vCPUs (AMD EPYC).", "Of these, the runs added for the analysis of the shells (methods run: r²SCAN+rVV10) used 11 vCPU-minutes.", "Of these, the runs added for the analysis of the band edges (methods run: r²SCAN+rVV10) used 11 vCPU-minutes.", "A calculation may also rest on runs that weren't added for it."]}}